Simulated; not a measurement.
{"formula": "LiY2OsO6", "space_group": "P2_1/c", "property": "altermagnetism and spin splitting", "method": {"name": "r²SCAN", "program": "dft", "known_error": "Its classing of a given order agreed with a second analysis for all 137 antiferromagnets in our tests, so it is as sure as the calculated order and structure."}, "notes": ["These values belong to the calculated collinear order, which may well not be the real one, and another order would have others.", "The values leave out spin–orbit coupling.", "The remaining notes are on the crystal's structure and ground state.", "A non-collinear magnetic order, of which none was calculated, may be lower.", "With spin–orbit coupling a gap in r²SCAN is usually too narrow, so it needn't be nearer the real one than the gap without.", "The magnetic orders were compared without spin–orbit coupling, which is strong on Os, and can change which is lowest.", "r²SCAN can choose the wrong magnetic order, or give one to a crystal that really has none."], "caution": "Some of these results are doubtful; see the notes after them.", "values": {"is_altermagnet": false, "largest_spin_moment_within_a_sphere_μB": 1.35, "best_other_order_less_best_altermagnet_meV_per_magnetic_atom": -0.4}, "structure": {"cell": {"a": 5.278, "b": 5.688, "c": 9.164, "beta": 124.12}, "sites": [["Li", "2a", 0, 0, 0], ["Y", "4e", 0.2256, 0.0774, 0.7475], ["Os", "2d", 0.5, 0, 0.5], ["O", "4e", 0.1404, 0.1817, 0.4448], ["O", "4e", 0.2623, 0.706, 0.4359], ["O", "4e", 0.3761, 0.0455, 0.2563]], "relaxed_in": "r²SCAN", "starting_structure": "a calculated one from the Open Quantum Materials Database"}, "ground_state": {"method": "r²SCAN", "program": "dft", "energy_above_hull_meV_per_atom": 0, "magnetic_order": "antiferromagnetic"}, "notes_on_the_results": {"notes": ["In the calculated order, spins are opposed in all of the Os–Os pairs at 5.28 Å and in half at 5.39 Å. The real crystal's pattern can be another.", "It isn't an altermagnet, since a translation takes one spin's atoms to the other's, which makes the two spins' bands the same at every k-point. Of the orders that were searched, the best altermagnet lies within 0.5 meV per Os of it, which is too close to rank. That compares the best order of each sort on the structure and k-points of the search's rougher runs, and so leaves out what each gains by relaxing.", "The remaining notes are on the crystal's structure and ground state.", "The ground state's band edges weren't searched for again with spin–orbit coupling, so its gap with that may be too wide.", "Without a U, the gap in r²SCAN of a compound with moments on an open d shell can be several times too narrow."]}}